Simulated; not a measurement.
{"formula": "CoIrPd", "space_group": "Pmmn", "property": "Mössbauer parameters", "of": {"nucleus": "193Ir"}, "method": {"name": "r²SCAN", "program": "dft", "known_error": "These runs use the DFT code's usual PAW data, as the ground state did."}, "notes": ["The hyperfine field rests on the calculated magnetic order, leaves out its orbital and dipolar parts, which can be as large, and isn't given as a value. It has hardly been tested at this nucleus, and may be several times off.", "Spin–orbit coupling is left out, which can move the gradients at and beside Ir. In our tests it moved some heavy elements' by next to nothing, and Bi's in Bi₂Se₃ by over half.", "The gradients are those of the magnetic state, whose order, uneven filling of the orbitals or slight distortion can give a site a gradient or an asymmetry that the structure's symmetry forbids.", "The remaining notes are on the crystal's structure and ground state.", "r²SCAN puts the magnetic metals Cr, Fe and Co too low in energy beside many of their compounds, so one that has been made can seem unstable, most of all where that element is among its competing phases.", "r²SCAN can give a metal moments that are too large, or that the real one lacks, and can choose the wrong order."], "values": {"sites": {"Ir": {"isomer_shift_mm_per_s": 0.54, "quadrupole_splitting_mm_per_s": 0.9, "Vzz_1e21_V_per_m2": 5.84, "asymmetry": 0.01, "Vzz_axis": "along b", "contact_hyperfine_field_T": null}}}, "structure": {"origin_choice": 2, "cell": {"a": 2.681, "b": 3.739, "c": 8.082}, "sites": [["Co", "2a", 0.25, 0.25, 0.2436], ["Ir", "2a", 0.25, 0.25, 0.9204], ["Pd", "2a", 0.25, 0.25, 0.5907]], "relaxed_in": "r²SCAN", "starting_structure": "a calculated one from the Alexandria database"}, "ground_state": {"method": "r²SCAN", "program": "dft", "energy_above_hull_meV_per_atom": 85, "magnetic_order": "ferromagnetic"}, "notes_on_the_results": {"notes": ["The parameters are for atoms at rest. Velocities are for the γ ray of 73 keV. The splitting has the sign of eQVzz, for the ground level's tabulated quadrupole moment Q of +751 mb (Stone, IAEA, INDC(NDS)-0833, 2021).", "At Ir the calculation gives a contact hyperfine field of −65.2 T, counted as positive along the crystal's net spin moment.", "By Löwdin's projections in the DFT code, Ir's d orbitals hold 7.93 electrons, and dxy + dx²−y² − (dxz + dyz)/2 − dz² is +0.04, with z along the axis of Vzz. These counts move charge from anions to cations, so they compare only between sites with like neighbours, and to about 0.03 electron. A positive imbalance makes Vzz more positive, but uneven p orbitals, which aren't counted, often outweigh it.", "The isomer shift is against Ir metal, from the density at the nucleus by a straight line that is fitted to the measured shifts of 7 sites. So few sites make the known error itself unsure, and five of them are complex ions, which we calculated in salts of our own choice."]}, "run_times": {"this_property": ["r²SCAN single point with electric field gradients (6 atoms, 4,620 k-points, spin-polarised): 50 s on 16 vCPUs (Intel Xeon).", "r²SCAN single point with electric field gradients on a coarser k-mesh as a check (6 atoms, 2,340 k-points, spin-polarised): 77 s on 4 vCPUs (Intel Xeon).", "r²SCAN single point (6 atoms, 1,008 k-points, spin-polarised): 74 s on 4 vCPUs (AMD EPYC).", "Together these used 23 vCPU-minutes."]}}